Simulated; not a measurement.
{"formula": "SrLa2Sn9", "space_group": "P4/mmm", "property": "electric field gradients and quadrupole couplings", "method": {"name": "r²SCAN", "program": "dft", "known_error": "In our tests on 74 crystals, 83 quadrupole couplings of various elements lay typically 10% from the measured ones, and within 25% four times in five, though small ones can be far off."}, "notes": ["The gradients are for atoms at rest. Vzz is the tensor's principal value of largest size. A coupling is the size of eQVzz/h, for the isotope's tabulated quadrupole moment Q (Stone, IAEA, INDC(NDS)-0833, 2021). A site's number counts its element's sites in the structure's order.", "Spin–orbit coupling is left out, which can move the gradients at and beside Sn. In our tests it moved some heavy elements' by next to nothing, and Bi's in Bi₂Se₃ by over half.", "The remaining notes are on the crystal's structure and ground state.", "r²SCAN puts grey tin, the reference for Sn, about 0.1 eV per atom too far below white tin, the metal (against the real difference in Mehl et al., arXiv:2010.07168). So a metal's formation energy can be about 0.1 eV too high for each Sn atom, as our fit to measured intermetallics also finds, with a wide scatter. That changes its energy above the hull only where elemental Sn is a competing phase."], "caution": "Some of these results are doubtful; see the notes after them.", "structure": {"cell": {"a": 4.798, "c": 14.524}, "sites": [["Sr", "1a", 0, 0, 0], ["La", "2g", 0, 0, 0.3352], ["Sn", "1c", 0.5, 0.5, 0], ["Sn", "2e", 0, 0.5, 0.5], ["Sn", "2h", 0.5, 0.5, 0.3329], ["Sn", "4i", 0, 0.5, 0.1675]], "relaxed_in": "r²SCAN", "starting_structure": "a calculated one from the Alexandria database"}, "values": {"sites": {"Sr": {"Vzz_1e21_V_per_m2": 0.55, "asymmetry": 0.0, "isotope": "87Sr", "quadrupole_coupling_size_MHz": 4.05, "highest_NQR_line_MHz": 0.675}, "La": {"Vzz_1e21_V_per_m2": -0.25, "asymmetry": 0.0, "Vzz_axis": "along c", "isotope": "139La", "quadrupole_coupling_size_MHz": 1.22, "highest_NQR_line_MHz": 0.262}, "Sn1": {"Vzz_1e21_V_per_m2": 14.3, "asymmetry": 0.0}, "Sn2": {"Vzz_1e21_V_per_m2": 17.4, "asymmetry": 0.04}, "Sn3": {"Vzz_1e21_V_per_m2": 18.0, "asymmetry": 0.0}, "Sn4": {"Vzz_1e21_V_per_m2": 15.5, "asymmetry": 0.0}}}, "ground_state": {"method": "r²SCAN", "program": "dft", "energy_above_hull_meV_per_atom": 26, "magnetic_order": "none"}, "notes_on_the_results": {"notes": ["At La, a coarser mesh of k-points changes the gradient by 20%.", "At Sr, Sn1, Sn2, Sn3 and Sn4, a coarser mesh of k-points may change the gradient by up to a quarter, or by 0.04 × 10²¹ V/m² where it is small."]}, "run_times": {"this_property": ["r²SCAN single point with electric field gradients (12 atoms, 588 k-points): 15 s on 16 vCPUs (AMD EPYC).", "r²SCAN single point with electric field gradients (12 atoms, 256 k-points): 40 s on 4 vCPUs (Intel Xeon).", "Together these used 6.7 vCPU-minutes."]}}